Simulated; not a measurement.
{"formula": "InGaAs2", "space_group": "I-42d", "property": "point defect", "of": {"defect": "As vacancy"}, "method": {"name": "r²SCAN+rVV10 supercell at one k-point, searched from several starting structures in PBEsol, corrected for its size, and set against HSE06's band edges", "program": "VASP 6.6.1, with our DFT code for the band edges and the permittivity, and pydefect 0.10.1 for the correction", "known_error": "Seven anion vacancies' levels were 0.6 eV from measured ones on average; formation energies were 0.5 eV off for Schottky and Frenkel pairs, nearly all in halides, and a like calculation of neutral oxygen vacancies was 0.8 eV off."}, "caution": "Some of these results are doubtful; see the notes after them.", "values": {"host_band_gap_eV": 0.86, "stable_charges": [1, -1], "further_charges_may_be_stable": true, "transition_levels": [{"charges": "+1/-1", "above_valence_band_eV": 0.83, "below_conduction_band_eV": 0.03}], "formation_energy_with_fermi_level_at_valence_band_top_eV": {"+3": 2.06, "+1": 1.47, "-1": 3.12, "-2": 4.32, "-3": 5.75}, "formation_energy_with_fermi_level_in_mid_gap_eV": 1.9, "growth_for_these_energies": {"favours_the_defect": "most", "chemical_potentials_from_elements_at_0_K_eV": {"As": -0.72}, "in_equilibrium_with": ["the phases into which the crystal would decompose, in its place", "elemental In", "solid GaAs from the Materials Project"]}, "opposite_growth": {"chemical_potentials_from_elements_at_0_K_eV": {"As": 0.0}, "in_equilibrium_with": ["the phases into which the crystal would decompose, in its place", "elemental As"], "adds_to_formation_energy_eV": 0.72}}, "structure": {"cell": {"a": 5.875, "c": 11.654}, "sites": [["In", "4a", 0, 0, 0], ["Ga", "4b", 0, 0, 0.5], ["As", "8d", 0.2757, 0.25, 0.125]], "relaxed_in": "r²SCAN+rVV10", "starting_structure": "a calculated one from the Alexandria database"}, "ground_state": {"method": "r²SCAN+rVV10", "program": "our DFT code", "energy_above_hull_meV_per_atom": 8, "magnetic_order": "none"}, "notes_on_the_results": {"notes": ["Charges from +3 to −3 were calculated, in a supercell of 48 atoms whose images lie 11.0 Å apart. There, at one mean-value k-point, away from Γ, VASP relaxed 19 defect structures with PBEsol, and then, with r²SCAN+rVV10, the best at each charge that the defect held. A relaxation stops, often at its first step in the second functional, once it is predicted to gain under 4 meV more in the first or 8 meV in the second, and that gain is counted. One that runs out of steps may have up to 50 meV left. The size correction (after Kumagai and Oba) uses a static permittivity of 13.8 to 13.9 by axis, from our DFT code's perturbation theory with r²SCAN. That functional gives this crystal a direct gap of only 0.53 eV, so the permittivity is a rough one, from a coarse k-mesh that avoids the points of high symmetry.", "Aligned by the mean electrostatic potential, HSE06's valence-band top lies 0.15 eV below r²SCAN+rVV10's, and its conduction-band bottom 0.21 eV above r²SCAN+rVV10's, whose gap is 0.50 eV with the supercell's settings. Unless it is said below, a deep level stays put while those edges move, so its depth changes by that edge's shift.", "The level (+1/−1) takes more than one electron at once, but there the charge 0 lies 0.03 eV higher by a hydrogen-like estimate, so near that a negative U isn't shown.", "At a charge of +1, its 2 nearest Ga (at first 2.45 Å away) move about 0.4 Å outwards, and its 2 nearest In (at first 2.63 Å away) move about 0.5 Å inwards. At a charge of −1, its 2 nearest Ga (at first 2.45 Å away) move about 0.45 Å inwards, and its 2 nearest In (at first 2.63 Å away) move about 0.4 Å inwards.", "At a charge of +3 it or the atoms near it can rearrange, but the best such structure that was found misses being stable by 0.60 eV where it comes nearest: its 2 nearest Ga (at first 2.45 Å away) move about 0.55 Å outwards, and its 2 nearest In (at first 2.63 Å away) move about 0.45 Å outwards.", "These energies put the crystal 8 meV per atom above its competing phases of other formulas, which is within the functional's error, so it is taken as level with them, which narrows the chemical potentials' range or fixes them.", "The level (+1/−1) lies so near the conduction-band bottom that the charge −1 may not be stable.", "The remaining notes are on the crystal's structure and ground state.", "Only estimates put some other structures of this formula higher, so one may still be lower. They rest partly on a stored DFT result in our DFT code's r²SCAN, shifted by a fit to the scale of our DFT code's r²SCAN+rVV10, and partly on a structure that a learned potential relaxed, and DFT didn't.", "At its size, the gap in r²SCAN+rVV10 is typically 20 to 40% too narrow, by our tests, and can be under half the real one."]}, "run_times": {"this_property": ["Our DFT code, r²SCAN single point, 2 runs (8 atoms): 7 s (75 k-points) and 13 s (200 k-points) on 4 vCPUs (AMD EPYC).", "Our DFT code, r²SCAN single point with band energies, 3 runs (8 atoms): from 10 s (5×5×5 k-mesh, bands at 4 k-points) to 21 s (147 k-points, bands at 70 k-points) on 4 vCPUs (AMD EPYC), summing to 42 s.", "Our DFT code, HSE06 single point (8 atoms, 75 k-points): 31 s on 16 vCPUs (AMD EPYC).", "Our DFT code, r²SCAN DFPT permittivity and Born charges with their ground state (8 atoms, 75 k-points): 9.6 min on 4 vCPUs (AMD EPYC).", "Our DFT code, r²SCAN DFPT Γ-point phonons with their ground state (8 atoms, 75 k-points): 8.4 min on 16 vCPUs (AMD EPYC).", "pydefect, finite-size charge corrections, 21 runs: 2 to 3 s each on 4 vCPUs (AMD EPYC), summing to 43 s.", "Its runs, timed or not, include those on the perfect crystal, and any on an element, but not those behind its hull of competing phases."]}}